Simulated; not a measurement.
{"property": "adsorption energy", "adsorbate": "I", "adsorbate_name": "iodine atom", "adsorbate_formula": "I", "surface": "α-cristobalite SiO₂(101) with 4.9 single silanols per nm²", "series": ["Adsorption of single atoms on α-cristobalite SiO₂(101) with 4.9 single silanols per nm², changing the element", "Adsorption of I on the metals, nitrides and oxides that meet in selective deposition, changing the surface"], "definition": "The energy of the slab with one adsorbate, less those of the relaxed clean slab and the free adsorbate, so that a negative one means binding. It has no zero-point, thermal or spin–orbit term.", "method": "Plane-wave PAW DFT, with a dipole correction and Gaussian smearing of 0.01 eV, extrapolated to none. r²SCAN+rVV10 relaxed the slabs at a cutoff of 570 eV with the Γ point. rev-vdW-DF2, RPBE-D3, HSE06-D3 and ωB97M-V are self-consistent single points on those structures, at 510 eV (570 for ωB97M-V). D3 is the dftd3 library's, with zero damping for RPBE and Becke–Johnson damping for HSE06. The free adsorbate is in a box, at Γ. The DFT code's cutoffs are the middle of a smooth edge, and its single points have its search for lower electronic states. Its runs with the adsorbate are spin-polarised, with the total moment held.", "slab": "The slab was cut from the bulk crystal, with two sheets of tetrahedra. Its lowest layers are held at the bulk's places, and their cut bonds are capped with H. Its top was annealed with the learned potential PET-MAD-S 1.6, and r²SCAN+rVV10 then chose among several forms. Its cell has 64 O, 32 Si and 16 H, and one adsorbate on one side, which is 0.61 per nm².", "search": "The learned potential PET-MAD with D3 proposed poses from 64 starts and 8 further moves. DFT took a few steps in 11 trials, and went on to relax 5. The search didn't look for reactions with the surface or for sites beneath it, which may lie lower. Starts were put in contact, so a barrier may lie between the gas and a structure here.", "known_errors": "Against 14 measured energies of small molecules on hydroxylated silica, r²SCAN+rVV10 failed our check. It missed them by 0.51 eV on average (95% of their mean), mostly binding too strongly, and changes between like cases by 0.30 eV (326%). The other methods' errors in the energies were 83% in rev-vdW-DF2, 78% in RPBE-D3, 101% in HSE06-D3 and 93% in ωB97M-V. All but one of those cases set a powder against the best site of a small patch of glass, which has deep hollows and strained Si. They leave out additions across a Si–O bond, by a rule made after the first results. On quartz, the one crystal, r²SCAN+rVV10's error was 5%. None of those adsorbates had I. In 76 adsorptions of molecules on silicon and, less often, its oxide and nitride, mostly weak ones, the mean differences from our values corrected to CCSD(T) were 8% (0.05 eV) for r²SCAN+rVV10, 10% for rev-vdW-DF2, 12% for ωB97M-V, 15% for RPBE-D3 and 17% for HSE06-D3. In 70 random cases, two searches that were at least as thorough as this one differed by over 0.05 eV in five (by up to 1.2 eV, or about 50%), and in a sixth only one of them found a minimum with the molecule whole. So a lower structure is missed in a few per cent or more. In 25 cases, 1.3 to 2 times the area moved the energy by 0.02 eV on average (1%), and 0.19 at most. In 27 cases on nine crystalline faces, a slab half as thick again moved it by 0.01 eV on average (1%) and 0.08 at most, but on rutile TiO₂(110) the thickness moved it by up to 0.3 eV (12%).", "adsorption_energy_eV": {"r²SCAN+rVV10": -0.37, "rev-vdW-DF2": -0.37, "RPBE-D3": -0.29, "HSE06-D3": -0.39, "ωB97M-V": -0.24}, "agreement": "The 5 functionals agree on the sign. They span 0.15 eV, or 41% of r²SCAN+rVV10's value.", "the_same_from_half_of_I2_eV": {"r²SCAN+rVV10": 0.67, "rev-vdW-DF2": 0.75, "RPBE-D3": 0.7, "HSE06-D3": 0.67, "ωB97M-V": 0.66}, "in_r²SCAN+rVV10": {"geometry": {"about": "A bond here is a distance within 0.4 Å of the sum of two covalent radii, or 0.3 Å with H.", "binding": "No atom of it is within bonding distance of the surface. It accepts 2 hydrogen bonds.", "hydrogen_bonds_ang": [{"surface O–H···I": 2.69}, {"surface O–H···I": 2.81}], "height_of_its_lowest_I_over_the_outermost_O_ang": 1.98, "largest_move_in_the_slab_but_for_H_ang": {"O": 0.44}, "shortest_distance_to_its_periodic_images_ang": 12.86}, "parts_of_the_energy_eV": {"straining_the_slab": 0.15, "joining_the_two_in_those_shapes": -0.52}, "rVV10's_term_within_the_whole_eV": -0.11, "bader_charges_e": {"net_on_the_adsorbate's_atoms": -0.01, "at_its_closest_bonds_before_and_after": {"surface H (which had bonds to 1 O)": [0.62, 0.61]}}, "shift_of_the_vacuum_level_on_adsorption_eV": -0.03, "moments_muB": {"free_adsorbate": 1.0, "clean_slab": 0.0, "slab_with_the_adsorbate": 1.0, "of_which_on_the_adsorbate_by_hirshfeld": 0.86}, "vibrations": {"about": "Harmonic and unscaled. The slab is fixed. Modes against the surface are rough, and those under 100 cm⁻¹ aren't listed.", "change_of_zero_point_energy_on_adsorption_eV": 0.01}, "structure": {"about": "In Å, from the slab's nearest atom, with z along the outward normal.", "cell_ang": [[12.857, 0.0, 0.0], [-2.052, 12.692, 0.0], [0.0, 0.0, 25.0]], "adsorbate": ["I 1.61 1.25 1.75"], "nearest_atoms_of_the_slab": ["H 0.00 0.00 0.00", "O 3.15 0.07 -0.23", "H -0.14 2.86 0.27", "H 3.07 -0.90 -0.22", "O -0.77 -0.24 -0.54", "O -0.81 3.40 -0.18", "O 1.93 1.64 -1.98", "Si 3.28 0.82 -1.68", "O 4.52 1.84 -1.60", "Si -0.47 4.03 -1.63"]}}, "orbital_levels_from_the_vacuum_eV": {"about": "A thin slab's edges differ from a thick crystal's, and may be those of either face. An empty level within 1.2 eV of the vacuum is left out.", "r²SCAN+rVV10": {"clean_slab_over_the_whole_zone": {"highest_filled": -8.31, "lowest_empty": -1.59}, "free_adsorbate": {"highest_filled": -6.98, "lowest_empty": -6.2}, "with_the_adsorbate_on_the_mesh": {"highest_filled": -7.22, "lowest_empty": -5.86, "shares_of_those_on_the_adsorbate": [0.89, 0.81]}}, "HSE06": {"clean_slab_over_the_whole_zone": {"highest_filled": -9.17, "lowest_empty": -1.4}, "free_adsorbate": {"highest_filled": -7.49, "lowest_empty": -5.86}, "with_the_adsorbate_on_the_mesh": {"highest_filled": -7.72, "lowest_empty": -5.53, "shares_of_those_on_the_adsorbate": [0.89, 0.82]}}}, "runs_below": "They are those on the slab with its adsorbate, and any that ran out of memory. The references' had like inputs, and are left out with their warnings. The first steps were stopped after six on purpose, which the DFT code can call a failure.", "run_times": ["search for poses with the learned potential PET-MAD-S 1.6.0 and D3 (113 atoms): 795 s on 16 vCPUs (AMD EPYC).", "r²SCAN+rVV10 first steps from several poses in the DFT code, 3 runs (113 atoms): 409 to 786 s each on 8 vCPUs (AMD EPYC, Intel Xeon).", "r²SCAN+rVV10 relaxation, 4 runs (113 atoms): 79 to 285 s each on 8 vCPUs (AMD EPYC).", "r²SCAN+rVV10 forces at displaced structures, for vibrations, in the DFT code (113 atoms): 470 s on 8 vCPUs (AMD EPYC).", "r²SCAN+rVV10 single point, 2 runs (113 atoms): 132 to 502 s each on 8 vCPUs (AMD EPYC, Intel Xeon).", "rev-vdW-DF2 and RPBE single points (113 atoms): 169 s on 8 vCPUs (AMD EPYC).", "HSE06 single point (113 atoms): 31 s on one H200.", "ωB97M-V single point (113 atoms): 57 s on one H200."]}